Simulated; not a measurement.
{"formula": "Zr4Mn4Si7", "space_group": "I4/mmm", "property": "altermagnetism and spin splitting", "method": {"name": "r²SCAN", "program": "dft", "known_error": "Its classing of a given order agreed with a second analysis for all 137 antiferromagnets in our tests, so it is as sure as the calculated order and structure."}, "notes": ["The remaining notes are on the crystal's structure and ground state.", "r²SCAN can give a metal moments that are too large, or that the real one lacks, and can choose the wrong order."], "values": {"is_altermagnet": false, "largest_spin_moment_within_a_sphere_μB": 2.16, "best_other_order_less_best_altermagnet_meV_per_magnetic_atom": -97}, "structure": {"cell": {"a": 13.18, "c": 5.115}, "sites": [["Zr", "8h", 0.362, 0.362, 0], ["Zr", "8i", 0.1965, 0, 0], ["Mn", "16k", 0.148, 0.648, 0.25], ["Si", "4e", 0, 0, 0.2488], ["Si", "8h", 0.2091, 0.2091, 0], ["Si", "8i", 0.4085, 0, 0], ["Si", "8j", 0.2035, 0.5, 0]], "relaxed_in": "r²SCAN", "starting_structure": "a calculated one from the Materials Cloud three-dimensional crystals database, as copied in the data set Massive Atomic Diversity"}, "ground_state": {"method": "r²SCAN", "program": "dft", "energy_above_hull_meV_per_atom": 5, "magnetic_order": "antiferromagnetic"}, "notes_on_the_results": {"notes": ["In the calculated order, spins are parallel out to 2.56 Å, and opposed in all of the Mn–Mn pairs at 3.80 Å and in none at 3.90 Å. The real crystal's pattern can be another.", "It isn't an altermagnet, since a translation takes one spin's atoms to the other's, which makes the two spins' bands the same at every k-point. Of the orders that were searched, the best altermagnet lies 97 meV per Mn higher. That compares the best order of each sort on the structure and k-points of the search's rougher runs, and so leaves out what each gains by relaxing."]}}